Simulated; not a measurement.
{"formula": "Hf3TiPt4", "space_group": "Pm", "property": "optical response and colour of a metal", "method": {"name": "r²SCAN", "program": "dft", "known_error": "In our tests on 21 metals, its reflectance near 633 nm missed the measured one by 4 percentage points in the median, but by 19 to 28 in copper, TiN and AuAl₂, and in an earlier test by 38 in VN."}, "notes": ["The spectrum is that of independent particles, without local fields or spin–orbit coupling. The free electrons' damping isn't calculated, but taken as 0.1 eV. The transitions between bands are smeared by 0.1 eV, and their lifetimes, which would smooth peaks and dips, are left out.", "A reflectance is a flat surface's at normal incidence, and the colour is that of its mirror reflection in daylight. They and ε are means over polarisations. The film is free-standing and has that mean ε, and the sunlight is AM1.5G. The sphere is far smaller than the wavelength, and a value for a range is a mean over photon energy.", "The lowest plasmon is taken as the first energy at which ε₁ rises through zero with an ε₂ under 2, or under 5 if that zero is sharp. The strongest peak of energy loss can lie far higher. Over 8 eV ε₁ often grazes zero, so the plasmon can be many eV wide, and another zero could have counted. Its energy hasn't been tested against measurement."], "values": {"unscreened_plasma_energy_of_free_electrons_eV": 3.06, "least_unscreened_plasma_energy_over_polarisations_eV": 2.77, "polarisation_of_plasmon_and_onset": "in the direction in which the crystal conducts best", "lowest_plasmon_eV": 13.76, "interband_onset_eV": null, "reflectance_percent": {"450 nm": 44, "550 nm": 50, "633 nm": 51, "650 nm": 51}, "permittivity_at_633_nm": {"ε1": 5.5, "ε2": 21}, "interband_ε2": {"0.5 eV": 53, "0.75 eV": 35, "1 eV": 25, "1.25 eV": 22, "1.5 eV": 22, "2 eV": 21, "3 eV": 12, "5 eV": 12}, "colour_CIELAB": {"L*": 76, "a*": -1, "b*": 6, "C*": 6}, "sunlight_absorbed_by_an_opaque_piece_percent": 48, "daylight_through_a_10_nm_film_percent": 24, "width_of_hyperbolic_range_eV": 0.0, "absorption_of_a_small_sphere_in_water_um2_per_um3": {"400 to 700 nm": 14, "700 to 1350 nm": 5.1}, "mean_interband_ε2_from_800_to_2500_nm": 29}, "structure": {"cell": {"a": 5.383, "b": 4.33, "c": 6.199, "beta": 90.96}, "sites": [["Hf", "1a", 0, 0, 0], ["Hf", "1a", 0.2149, 0, 0.4988], ["Hf", "1b", 0.5068, 0.5, 0.8523], ["Ti", "1b", 0.7174, 0.5, 0.3484], ["Pt", "1a", 0.5264, 0, 0.14], ["Pt", "1a", 0.6981, 0, 0.6162], ["Pt", "1b", 0.019, 0.5, 0.7151], ["Pt", "1b", 0.1938, 0.5, 0.2218]], "relaxed_in": "r²SCAN", "starting_structure": "a guess, made by putting other elements into another crystal's structure, and relaxing or resizing it with learned potentials"}, "ground_state": {"method": "r²SCAN", "program": "dft", "energy_above_hull_meV_per_atom": 27, "magnetic_order": "none"}, "notes_on_the_results": {"notes": ["The free electrons' plasma energy is 3.06 eV (3.5 at 4° from c, 2.8 along b and 2.8 nearly perpendicular to the bc plane). The plasmon is given for light polarised in the direction in which the crystal conducts best. That polarisation's ε₁ first rises through zero at 1.34 eV, but with an ε₂ of 22 that is too damped to count as a plasmon. The lowest zero that is sharp, or has little loss, is the plasmon at 13.76 eV.", "For light polarised in the direction in which the crystal conducts best, the ε₂ of the transitions between bands is already over 1 at 0.3 eV, the lowest energy that is looked at, so no onset is given. A clear window, in which it stays under 1 just above the plasmon, is looked for only where the plasmon lies under 5 eV.", "At 633 nm, depending on the polarisation, the reflectance runs from 50 to 54%, a contrast of 4 points.", "The absorption of a small sphere of it in water has no strong, clear peak between 0.5 and 5 eV, but rises to 43 μm² per μm³ by 5 eV. The sphere's plasmon needs ε₁ near −3.5 and a small ε₂.", "From 4.45 eV to 5.28 eV, ε₁ is negative for one polarisation and positive for another, and that is the widest of several such stretches. But to count as hyperbolic it has to be larger in size than ε₂ in both, and no such range is 0.05 eV wide. Within that stretch it comes nearest at 5.08 eV, where ε is −1.3 + 11i along c and 0.95 + 11i along a."]}, "run_times": {"this_property": ["r²SCAN single point with independent-particle optics (8 atoms, 420 k-points, 210-point k-mesh for the optics, 166 bands, k·p interpolation between the k-points): 2.4 min on 4 vCPUs (AMD EPYC)."]}}